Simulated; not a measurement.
{"subject": "A step of wet etching: the Si–O bond of SiF₂–O in the ring SiF₂O(SiH₂O)₄, attacked in water by water, helped by H₃PO₄, with 3 further water molecules", "context": "The cluster is a free molecule that stands for one site of SiO₂, with no lattice to hold it. The etchant is met in hot phosphoric acid. Clusters and etchants are crossed systematically, so this needn't be a workable etch, and one step's rate isn't a film's etch rate.", "cluster_smiles": "F[Si:1]1(F)O[SiH2]O[SiH2]O[SiH2]O[SiH2][O:2]1", "etchant_smiles": "[OH2:3].OP(O)(O)=O", "numbered_atoms": "1 is the centre, 2 leaves it, and 3 or an atom like it attacks. Protons on N, O, S and halogens are free to move, so the names are of the starting forms.", "total_charge": 0, "method": {"search": "A learned potential (OrbMol-v2), with a correction for the solvent that we fitted to DFT, searched at random for the complexes, intermediates and saddles, with protons passing directly or by way of the other molecules. It kept only paths on which the named etchant breaks the named bond, though a water may bind the centre too, and which leave the cluster's other bonds whole. So an attack by another of the molecules, on another bond or on a capping group may be faster. Most of that search ran on a quicker network that we taught to copy the potential, which then refined the lowest. All structures are closed shells, so no path by way of radicals, or of the solid's own electrons and holes, was searched.", "structures_and_vibrations": "B3LYP-D4 in PySCF, in a C-PCM continuum of water with SMD's radii (but at least 2 Å for metals), then converged the lowest candidates, followed each saddle downhill to both its ends by relaxations in short steps, and gave the vibrations, by differences of its forces. Its basis is def2-SVP on H to F, and def2-TZVP on heavier atoms without the main groups' f functions, with diffuse functions on N, chalcogens and halogens. Every structure, vibration and energy here is from DFT or beyond. ", "energies": "Final energies are single points by PySCF, in the def2-TZVPD basis with density fitting, in SMD's continuum of water at 25 °C, with SMD18's radii for Br and I and at least 2 Å for each metal. Elements past Kr have def2's scalar-relativistic core potentials, and there is no other relativity, no spin–orbit coupling and no counterpoise correction. The second continuum is C-PCM, with 1.2 times the van der Waals radii (1.32 Å for H, and at least 2.4 Å for metals) and no surface tensions. The values in a vacuum are on the same structures. There most ions with two or more negative charges don't bind their last electrons, which only the basis holds in. CCSD(T) is a composite estimate of its basis limit in a vacuum, with ωB97M-V's solvation energy added: Hartree–Fock in quadruple zeta, MP2's correlation extrapolated from triple and quadruple zeta (both by PySCF), and Psi4's DLPNO-CCSD(T) less its local MP2 in triple zeta, with its normal cut-offs, but for a tight one on pairs and looser ones on triples. The bases are jun-cc-pV(n+d)Z for H, B to F and Al to Cl, cc-pwCVnZ for the d block, and aug-cc-pwCVnZ less its highest diffuse shell for the heavier p block, with core potentials from Cu on. The d block's outer cores and the heavier p block's d shells are correlated, and other cores are frozen. On 14 small reactions of ours, the local approximation was 0.014 eV (0.6% of their mean size) from canonical CCSD(T) on average, and at most 0.04 eV (3%), and bound every complex a little too weakly.", "charges_and_bond_orders": "Charges, Wiberg's bond orders (both in intrinsic atomic orbitals) and frontier levels are ωB97M-V's in SMD. Atoms are numbered by their lines in that point's own structure, and angles are in degrees.", "free_energies": "A free energy adds to each method's energy the zero-point and thermal terms of a rigid rotor and harmonic oscillator, with Grimme's free-rotor entropy for soft modes, at 1 mol/L. Each state is the lowest arrangement that was found for it, with no symmetry number or entropy of conformers, so values are for one bond. Changes of conformer and of hydrogen bonds, the moves of protons away from an intermediate's centre or within the reactants' and products' complexes, and a metal's uptake of water are all taken to be fast.", "barriers_and_rates": "The barrier is the largest rise in free energy along the path, from the separate reactants, their complex, or any intermediate that is reached before that rise's top. B3LYP-D4, with estimated thermal terms, judges which minima off the path are so reached. But where such a minimum seemed deep enough to raise the barrier, and its way in lay within about 30 kJ/mol of that top, ωB97M-V at 25 °C settles it for all methods. Every method's barrier is along the path that is lowest by ωB97M-V, which needn't be its own lowest. Rates are Eyring's, with no tunnelling or recrossing. The continuum is that of pure water at 25 °C at every temperature, which is a rough stand-in for a hot or concentrated bath, and its own entropy is counted in the energy. Bringing molecules together costs a gas's entropy here, so a barrier from the separate reactants probably grows too fast with temperature, by roughly 15 kJ/mol in 100 K, and these rates give no reliable activation energy."}, "known_errors": "These calculations missed their check against measurements, in every method. On 31 measured rates of molecules in water, ωB97M-V's barriers are 13 kJ/mol (17%) off on average, which is over a hundredfold in rate. It orders 49 of 53 clearly different pairs of molecules' rates rightly, but its differences are about as far off as the measured ones are large. Against 19 etch rates of Si, Ge and their compounds, each taken as one site's barrier, it's 27 kJ/mol (30%) off, and orders only 16 of 21 clear pairs rightly, so it doesn't predict selectivities. Its 22 activation energies are 30 kJ/mol (51%) too low on average. No molecule tested an oxidation, fluoride's attack on Si, or any bond of Si or Ge but Si–O, and nothing tested HfO₂, ZrO₂, a low-k film or any III–V compound but AlN. For Si–O bonds, ωB97M-V's barriers are 13 kJ/mol (19%) too high on average for four methylsiloxanes with H₃O⁺ and OH⁻, but 30 (30%) too low against six etch rates of silica. Water's own path also runs in such a bath, so a barrier above water's doesn't mean that this etchant slows the step. In our own tests, three new searches in place of the one, with an earlier and less thorough way of following them up, moved 102 barriers by 4 kJ/mol (6%) on average, 13 of them by over 10, and by at most 26. Converging and vibrating the structures again in a triple-zeta basis on every atom moved 21 smaller cases' barriers by 1.2 kJ/mol (1.4%) on average, and by at most 4. The forces leave out the grid's response. Adding it, on a finer grid, moved 34 structures' free energies by 0.3 kJ/mol on average (0.4% of a typical barrier), and by at most 3.", "separate_reactants": {"about": "The zero of every level is the cluster alone at 1 mol/L, and the etchant together with its waters at 1 mol/L, each in the continuum.", "cluster": {"centre": "Si2", "centre's_charge": 2.08, "centre's_neighbours": [{"atoms": "Si2–O12", "group": "O(Si), which leaves", "length_ang": 1.596, "bond_order": 0.77, "charge": -1.02, "hydrogen_bonds_accepted": 0}, {"atoms": "Si2–F1", "group": "F", "length_ang": 1.593, "bond_order": 0.65, "charge": -0.57, "hydrogen_bonds_accepted": 0, "angle_from_the_leaving_atom": 109}, {"atoms": "Si2–F3", "group": "F", "length_ang": 1.595, "bond_order": 0.64, "charge": -0.57, "hydrogen_bonds_accepted": 0, "angle_from_the_leaving_atom": 110}, {"atoms": "Si2–O4", "group": "O(Si)", "length_ang": 1.593, "bond_order": 0.77, "charge": -1.02, "hydrogen_bonds_accepted": 0, "angle_from_the_leaving_atom": 114}], "highest_filled_eV": -10.875, "lowest_empty_eV": 0.789}, "etchant_with_its_waters": {"molecules": "H₃PO₄ + 4 H₂O", "highest_filled_eV": -11.133}}, "mechanism": "associative: the centre takes a new group, and the bond breaks afterwards", "lowest_path_found": [{"point": "the reactants' complex", "molecules": "Si₅H₈O₅F₂ + H₃PO₄ + 4 H₂O", "free_energy_at_25_C_kJ_per_mol": {"ωB97M-V": 24.0, "PBE0-D3(BJ)": 23.5, "r²SCAN-D4": 21.3, "LC-ωPBE-D3(BJ)": 20.8, "ωB97M-V in C-PCM": 33.3}, "energy_without_thermal_terms_by_ωB97M-V_kJ_per_mol": -43.1, "centre": "Si2", "centre's_charge": 2.07, "centre's_neighbours": [{"atoms": "Si2–O12", "group": "O(Si), which leaves", "length_ang": 1.586, "bond_order": 0.77, "charge": -1.01, "hydrogen_bonds_accepted": 0}, {"atoms": "Si2–F1", "group": "F", "length_ang": 1.6, "bond_order": 0.64, "charge": -0.57, "hydrogen_bonds_accepted": 0, "angle_from_the_leaving_atom": 109}, {"atoms": "Si2–F3", "group": "F", "length_ang": 1.594, "bond_order": 0.65, "charge": -0.57, "hydrogen_bonds_accepted": 0, "angle_from_the_leaving_atom": 109}, {"atoms": "Si2–O4", "group": "O(Si)", "length_ang": 1.588, "bond_order": 0.76, "charge": -1.01, "hydrogen_bonds_accepted": 0, "angle_from_the_leaving_atom": 117}]}, {"point": "saddle 1", "what": "Between the two ends of its descents, Si2–O20 forms and H30 moves from O20 to O13.", "unstable_mode_per_cm": "484i", "that_mode_mostly_changes": ["O20–H30", "O13–H30"], "free_energy_at_25_C_kJ_per_mol": {"ωB97M-V": 54.3, "PBE0-D3(BJ)": 49.6, "r²SCAN-D4": 43.8, "LC-ωPBE-D3(BJ)": 45.9, "ωB97M-V in C-PCM": 68.3}, "energy_without_thermal_terms_by_ωB97M-V_kJ_per_mol": -15.1, "centre": "Si2", "centre's_charge": 1.97, "centre's_neighbours": [{"atoms": "Si2–O12", "group": "O(Si), which leaves", "length_ang": 1.648, "bond_order": 0.68, "charge": -1.02, "hydrogen_bonds_accepted": 0}, {"atoms": "Si2–F1", "group": "F", "length_ang": 1.686, "bond_order": 0.53, "charge": -0.63, "hydrogen_bonds_accepted": 0, "angle_from_the_leaving_atom": 93}, {"atoms": "Si2–F3", "group": "F", "length_ang": 1.632, "bond_order": 0.61, "charge": -0.59, "hydrogen_bonds_accepted": 0, "angle_from_the_leaving_atom": 120}, {"atoms": "Si2–O4", "group": "O(Si)", "length_ang": 1.638, "bond_order": 0.69, "charge": -1.01, "hydrogen_bonds_accepted": 0, "angle_from_the_leaving_atom": 122}, {"atoms": "Si2–O20", "group": "OH", "length_ang": 1.873, "bond_order": 0.42, "charge": -0.74, "hydrogen_bonds_accepted": 2, "angle_from_the_leaving_atom": 85}], "other_changing_bonds": [{"atoms": "O13–H30", "length_ang": 1.178, "bond_order": 0.45}, {"atoms": "O20–H30", "length_ang": 1.242, "bond_order": 0.39}]}, {"point": "intermediate 1", "what": "an adduct", "molecules": "Si₅H₉O₆F₂⁻ + H₃PO₄ + H₃O⁺ + 2 H₂O", "free_energy_at_25_C_kJ_per_mol": {"ωB97M-V": 45.3, "PBE0-D3(BJ)": 44.3, "r²SCAN-D4": 37.6, "LC-ωPBE-D3(BJ)": 39.7, "ωB97M-V in C-PCM": 60.7}, "energy_without_thermal_terms_by_ωB97M-V_kJ_per_mol": -28.4, "centre": "Si2", "centre's_charge": 1.94, "centre's_neighbours": [{"atoms": "Si2–O12", "group": "O(Si), which leaves", "length_ang": 1.688, "bond_order": 0.62, "charge": -0.99, "hydrogen_bonds_accepted": 1}, {"atoms": "Si2–F1", "group": "F", "length_ang": 1.706, "bond_order": 0.5, "charge": -0.63, "hydrogen_bonds_accepted": 0, "angle_from_the_leaving_atom": 91}, {"atoms": "Si2–F3", "group": "F", "length_ang": 1.782, "bond_order": 0.41, "charge": -0.58, "hydrogen_bonds_accepted": 2, "angle_from_the_leaving_atom": 87}, {"atoms": "Si2–O4", "group": "O(Si)", "length_ang": 1.644, "bond_order": 0.69, "charge": -1.0, "hydrogen_bonds_accepted": 0, "angle_from_the_leaving_atom": 117}, {"atoms": "Si2–O20", "group": "OH", "length_ang": 1.658, "bond_order": 0.74, "charge": -0.91, "hydrogen_bonds_accepted": 0, "angle_from_the_leaving_atom": 121}]}, {"point": "saddle 2", "what": "Between the two ends of its descents, H32 moves from O14 to O12.", "unstable_mode_per_cm": "570i", "that_mode_mostly_changes": ["O12–H32", "O14–H32"], "free_energy_at_25_C_kJ_per_mol": {"ωB97M-V": 44.6, "PBE0-D3(BJ)": 37.6, "r²SCAN-D4": 33.3, "LC-ωPBE-D3(BJ)": 35.0, "ωB97M-V in C-PCM": 46.2}, "energy_without_thermal_terms_by_ωB97M-V_kJ_per_mol": -17.9, "note": "By ωB97M-V, with the thermal terms, it lies under a neighbouring minimum, and so is no barrier from that side.", "centre": "Si2", "centre's_charge": 1.98, "centre's_neighbours": [{"atoms": "Si2–O12", "group": "O(Si), which leaves", "length_ang": 1.833, "bond_order": 0.45, "charge": -0.91, "hydrogen_bonds_accepted": 1}, {"atoms": "Si2–F1", "group": "F", "length_ang": 1.633, "bond_order": 0.6, "charge": -0.58, "hydrogen_bonds_accepted": 0, "angle_from_the_leaving_atom": 87}, {"atoms": "Si2–F3", "group": "F", "length_ang": 1.684, "bond_order": 0.54, "charge": -0.63, "hydrogen_bonds_accepted": 0, "angle_from_the_leaving_atom": 174}, {"atoms": "Si2–O4", "group": "O(Si)", "length_ang": 1.635, "bond_order": 0.69, "charge": -1.01, "hydrogen_bonds_accepted": 0, "angle_from_the_leaving_atom": 91}, {"atoms": "Si2–O20", "group": "OH", "length_ang": 1.686, "bond_order": 0.66, "charge": -0.84, "hydrogen_bonds_accepted": 2, "angle_from_the_leaving_atom": 86}], "other_changing_bonds": [{"atoms": "O12–H32", "length_ang": 1.202, "bond_order": 0.4}, {"atoms": "O14–H32", "length_ang": 1.2, "bond_order": 0.42}]}, {"point": "intermediate 2", "what": "an adduct", "molecules": "Si₅H₁₀O₆F₂ + H₃PO₄ + 3 H₂O", "free_energy_at_25_C_kJ_per_mol": {"ωB97M-V": 46.2, "PBE0-D3(BJ)": 42.0, "r²SCAN-D4": 39.9, "LC-ωPBE-D3(BJ)": 38.6, "ωB97M-V in C-PCM": 48.1}, "energy_without_thermal_terms_by_ωB97M-V_kJ_per_mol": -21.2, "centre": "Si2", "centre's_charge": 1.99, "centre's_neighbours": [{"atoms": "Si2–O12", "group": "OH(Si), which leaves", "length_ang": 1.895, "bond_order": 0.39, "charge": -0.85, "hydrogen_bonds_accepted": 0}, {"atoms": "Si2–F1", "group": "F", "length_ang": 1.625, "bond_order": 0.6, "charge": -0.58, "hydrogen_bonds_accepted": 0, "angle_from_the_leaving_atom": 85}, {"atoms": "Si2–F3", "group": "F", "length_ang": 1.671, "bond_order": 0.56, "charge": -0.62, "hydrogen_bonds_accepted": 0, "angle_from_the_leaving_atom": 174}, {"atoms": "Si2–O4", "group": "O(Si)", "length_ang": 1.628, "bond_order": 0.7, "charge": -1.01, "hydrogen_bonds_accepted": 0, "angle_from_the_leaving_atom": 90}, {"atoms": "Si2–O20", "group": "OH", "length_ang": 1.675, "bond_order": 0.68, "charge": -0.85, "hydrogen_bonds_accepted": 2, "angle_from_the_leaving_atom": 85}]}, {"point": "saddle 3", "what": "Between the two ends of its descents, Si2–O12 breaks.", "unstable_mode_per_cm": "108i", "that_mode_mostly_changes": ["Si2–O12"], "free_energy_at_25_C_kJ_per_mol": {"ωB97M-V": 60.2, "PBE0-D3(BJ)": 57.6, "r²SCAN-D4": 51.5, "LC-ωPBE-D3(BJ)": 57.8, "ωB97M-V in C-PCM": 70.3}, "energy_without_thermal_terms_by_ωB97M-V_kJ_per_mol": -14.9, "centre": "Si2", "centre's_charge": 2.0, "centre's_neighbours": [{"atoms": "Si2–O12", "group": "OH(Si), which leaves", "length_ang": 2.183, "bond_order": 0.24, "charge": -0.87, "hydrogen_bonds_accepted": 0}, {"atoms": "Si2–F1", "group": "F", "length_ang": 1.616, "bond_order": 0.61, "charge": -0.57, "hydrogen_bonds_accepted": 0, "angle_from_the_leaving_atom": 79}, {"atoms": "Si2–F3", "group": "F", "length_ang": 1.64, "bond_order": 0.57, "charge": -0.61, "hydrogen_bonds_accepted": 0, "angle_from_the_leaving_atom": 174}, {"atoms": "Si2–O4", "group": "O(Si)", "length_ang": 1.623, "bond_order": 0.72, "charge": -1.01, "hydrogen_bonds_accepted": 0, "angle_from_the_leaving_atom": 85}, {"atoms": "Si2–O19", "group": "OH", "length_ang": 1.625, "bond_order": 0.76, "charge": -0.88, "hydrogen_bonds_accepted": 1, "angle_from_the_leaving_atom": 87}]}, {"point": "the products' complex", "molecules": "Si₅H₁₀O₆F₂ + H₃PO₄ + 3 H₂O", "free_energy_at_25_C_kJ_per_mol": {"ωB97M-V": 23.0, "PBE0-D3(BJ)": 15.8, "r²SCAN-D4": 14.3, "LC-ωPBE-D3(BJ)": 19.6, "ωB97M-V in C-PCM": 28.2}, "energy_without_thermal_terms_by_ωB97M-V_kJ_per_mol": -43.3, "centre": "Si2", "centre's_charge": 2.06, "centre's_neighbours": [{"atoms": "Si2–O12", "group": "OH(Si), which leaves", "length_ang": 3.608, "bond_order": 0, "charge": -0.89, "hydrogen_bonds_accepted": 1}, {"atoms": "Si2–F1", "group": "F", "length_ang": 1.602, "bond_order": 0.63, "charge": -0.58, "hydrogen_bonds_accepted": 0}, {"atoms": "Si2–F3", "group": "F", "length_ang": 1.598, "bond_order": 0.64, "charge": -0.58, "hydrogen_bonds_accepted": 0}, {"atoms": "Si2–O4", "group": "O(Si)", "length_ang": 1.6, "bond_order": 0.75, "charge": -1.02, "hydrogen_bonds_accepted": 0}, {"atoms": "Si2–O20", "group": "OH", "length_ang": 1.596, "bond_order": 0.84, "charge": -0.93, "hydrogen_bonds_accepted": 0}]}], "barrier": {"at_25_C_kJ_per_mol": {"ωB97M-V": 60.2, "PBE0-D3(BJ)": 57.6, "r²SCAN-D4": 51.5, "LC-ωPBE-D3(BJ)": 57.8, "ωB97M-V in C-PCM": 70.3}, "range_over_the_methods_kJ_per_mol": 18.8, "that_range_as_percent_of_ωB97M-V's_barrier": 31, "by_ωB97M-V_it_runs": "from the separate reactants to saddle 3", "its_parts_by_ωB97M-V_kJ_per_mol": {"energy_in_a_vacuum": -44.9, "the_continuum": 30.0, "zero_point_energy": 7.7, "thermal_enthalpy": -5.8, "minus_T_times_entropy": 73.3}, "the_same_rise_by_the_structures'_B3LYP-D4_kJ_per_mol": 56.1}, "rates": [{"celsius": 25, "barrier_by_ωB97M-V_kJ_per_mol": 60.2, "log10_of_the_rate_per_second_with_1_mol_per_L_of_etchant": {"ωB97M-V": 2.2, "PBE0-D3(BJ)": 2.7, "r²SCAN-D4": 3.8, "LC-ωPBE-D3(BJ)": 2.7, "ωB97M-V in C-PCM": 0.5}, "log10_of_the_dilute_rate_constant_from_the_separate_reactants_by_ωB97M-V_L_per_mol_s": 2.2}, {"celsius": 80, "barrier_by_ωB97M-V_kJ_per_mol": 73.3, "log10_of_the_rate_per_second_with_1_mol_per_L_of_etchant": {"ωB97M-V": 2.0, "PBE0-D3(BJ)": 2.4, "r²SCAN-D4": 3.3, "LC-ωPBE-D3(BJ)": 2.4, "ωB97M-V in C-PCM": 0.5}}, {"celsius": 160, "barrier_by_ωB97M-V_kJ_per_mol": 92.3, "log10_of_the_rate_per_second_with_1_mol_per_L_of_etchant": {"ωB97M-V": 1.8, "PBE0-D3(BJ)": 2.1, "r²SCAN-D4": 2.9, "LC-ωPBE-D3(BJ)": 2.1, "ωB97M-V in C-PCM": 0.6}}], "net_reaction": {"about": "That bond's reaction with the neutral reagent, between separate molecules in the continuum with no explicit water, each at 1 mol/L but for water, which is pure. Against eight measured equilibria, ωB97M-V's net reactions are 28 kJ/mol (109%) too favourable for the four in which HF replaces a borate's OH, and 6 (47%) off on average for the rest.", "smiles": "F[Si]1(F)O[SiH2]O[SiH2]O[SiH2]O[SiH2]O1 + O >> O[SiH2]O[SiH2]O[SiH2]O[SiH2]O[Si](O)(F)F", "free_energy_at_25_C_kJ_per_mol": {"ωB97M-V": 22.4, "PBE0-D3(BJ)": 21.4, "r²SCAN-D4": 19.0, "LC-ωPBE-D3(BJ)": 24.2, "CCSD(T)": 27.0, "ωB97M-V in C-PCM": 23.0}, "energy_without_thermal_terms_by_ωB97M-V_kJ_per_mol": -9.8}, "other_saddles_or_held_points": {"about": "These are the structures' own B3LYP-D4 energies, with no thermal terms, above the reactants' complex. None is on the paths above.", "list": [{"between": ["the reactants' complex", "an adduct"], "is_a_saddle": true, "energy_kJ_per_mol": 18.3, "changing_bonds_ang": ["Si–O 2.25"]}, {"between": ["intermediate 1", "an adduct"], "is_a_saddle": true, "energy_kJ_per_mol": 28.1, "changing_bonds_ang": ["O–H 1.39", "O–H 1.20", "O–H 1.08", "O–H 1.21"]}]}, "starts_in_the_search": 9963, "series": ["SiF₂ in a ring of O and SiH₂, in which what changes is the ring's size", "SiF₂–O in the ring SiF₂O(SiH₂O)₄ with each etchant"], "structures_ang": {"the separate cluster": ["F -0.097 -2.881 -2.501", "Si 0.026 -1.600 -1.564", "F 1.368 -0.873 -2.027", "O 0.161 -2.073 -0.049", "Si 0.680 -1.972 1.514", "O 1.730 -0.728 1.640", "Si 2.090 0.814 1.212", "O 0.857 1.422 0.323", "Si -0.479 2.358 0.187", "O -1.751 1.401 -0.208", "Si -2.408 0.358 -1.279", "O -1.222 -0.645 -1.842", "H 1.383 -3.221 1.849", "H -0.504 -1.734 2.358", "H 3.304 0.798 0.377", "H 2.263 1.610 2.443", "H -0.253 3.339 -0.892", "H -0.782 2.997 1.482", "H -3.423 -0.448 -0.580", "H -2.944 1.081 -2.444"], "the reactants' complex": ["F 3.118 -0.751 -2.718", "Si 2.752 0.316 -1.584", "F 4.026 1.271 -1.501", "O 2.604 -0.463 -0.208", "Si 2.249 -1.319 1.138", "O 0.931 -2.261 0.826", "Si 0.322 -3.070 -0.484", "O -0.132 -1.993 -1.619", "Si -1.235 -1.291 -2.604", "O -0.975 0.320 -2.643", "Si 0.025 1.606 -2.634", "O 1.501 1.166 -2.064", "O 0.245 4.540 0.630", "O -2.625 0.565 0.302", "P -1.525 1.291 1.143", "O -1.739 2.761 1.174", "O -0.166 0.850 0.496", "O -1.563 0.711 2.611", "O -3.213 -1.855 0.934", "O 1.865 2.386 0.843", "O -1.126 -1.895 2.714", "H 1.918 -0.417 2.249", "H 3.403 -2.186 1.434", "H 1.387 -3.922 -1.047", "H -0.840 -3.841 -0.005", "H -1.056 -1.836 -3.965", "H -2.596 -1.537 -2.090", "H -0.527 2.665 -1.778", "H 0.215 2.070 -4.022", "H 1.411 3.266 0.778", "H 0.158 4.835 -0.290", "H -2.838 -0.412 0.519", "H -0.336 -2.114 2.178", "H 0.644 1.441 0.692", "H -3.096 -2.495 0.215", "H -1.366 -0.271 2.701", "H 2.248 2.353 1.733", "H -0.528 3.941 0.783", "H -1.021 -2.353 3.562", "H -2.518 -2.069 1.599"], "saddle 1": ["F 3.247 0.794 -1.976", "Si 2.390 1.225 -0.589", "F 3.502 2.366 -0.235", "O 2.598 -0.249 0.094", "Si 2.372 -1.370 1.251", "O 1.125 -2.347 0.839", "Si 0.020 -2.916 -0.208", "O -0.217 -1.818 -1.435", "Si 0.400 -1.620 -2.970", "O 0.240 -0.054 -3.377", "Si 0.474 1.522 -2.970", "O 1.033 1.617 -1.437", "O 0.091 3.813 0.621", "O -2.062 2.460 0.114", "P -2.049 0.996 0.373", "O -0.831 0.500 1.245", "O -2.000 0.184 -0.978", "O -3.327 0.561 1.142", "O -3.521 -1.840 1.953", "O 1.429 1.823 0.904", "O -1.143 -1.526 3.225", "H 2.046 -0.731 2.542", "H 3.596 -2.190 1.345", "H 0.510 -4.174 -0.806", "H -1.269 -3.077 0.480", "H 1.819 -2.025 -2.945", "H -0.395 -2.425 -3.914", "H -0.823 2.217 -3.022", "H 1.431 2.108 -3.929", "H 0.813 2.891 0.754", "H 0.371 4.330 -0.153", "H -0.793 3.378 0.384", "H -0.920 -0.777 2.637", "H -1.364 -0.573 -1.048", "H -3.417 -2.492 1.242", "H -3.424 -0.434 1.413", "H 1.935 1.879 1.731", "H 0.043 0.987 1.127", "H -1.254 -1.132 4.104", "H -2.675 -1.880 2.472"], "intermediate 1": ["F 2.276 -0.203 -2.296", "Si 2.001 0.473 -0.754", "F 1.682 1.263 0.811", "O 2.228 -0.970 0.000", "Si 1.862 -2.074 1.126", "O 0.334 -2.661 0.877", "Si -0.600 -3.257 -0.348", "O -0.258 -2.468 -1.729", "Si -0.398 -1.964 -3.275", "O -0.675 -0.350 -3.317", "Si -0.261 1.096 -2.674", "O 0.421 0.886 -1.182", "O 0.828 3.834 0.363", "O -1.487 0.009 0.444", "P -1.677 0.672 1.855", "O -2.397 1.981 1.799", "O -0.249 0.771 2.514", "O -2.479 -0.335 2.717", "O -1.677 3.788 0.224", "O 3.249 1.552 -0.926", "O -1.320 -2.553 3.186", "H 1.862 -1.502 2.485", "H 2.826 -3.186 1.000", "H -0.276 -4.688 -0.522", "H -2.007 -3.058 0.041", "H 0.852 -2.280 -3.991", "H -1.564 -2.618 -3.904", "H -1.501 1.865 -2.450", "H 0.666 1.808 -3.573", "H 1.174 2.942 0.583", "H 1.132 4.419 1.075", "H -0.764 0.386 -0.136", "H -0.669 -2.643 2.458", "H 0.504 0.980 1.900", "H -2.003 3.026 0.867", "H -2.015 -1.233 2.927", "H 3.731 1.458 -1.760", "H -1.935 3.545 -0.684", "H -0.792 -2.518 4.000", "H -0.626 3.811 0.270"], "saddle 2": ["F 2.655 0.968 -2.009", "Si 2.193 0.499 -0.516", "F 3.806 0.383 -0.045", "O 1.880 -1.095 -0.335", "Si 1.709 -2.448 0.540", "O 0.108 -2.862 0.605", "Si -1.128 -3.157 -0.454", "O -0.845 -2.401 -1.872", "Si -0.027 -2.024 -3.237", "O 0.013 -0.393 -3.409", "Si -0.174 1.002 -2.571", "O 0.468 0.813 -1.048", "O 0.554 3.914 -0.165", "O -1.222 0.144 0.520", "P -1.459 0.767 1.882", "O -2.465 1.942 1.845", "O -0.095 1.252 2.492", "O -2.093 -0.218 2.890", "O -2.105 3.606 0.000", "O 1.874 1.582 0.737", "O -0.903 -2.430 3.235", "H 2.138 -2.236 1.935", "H 2.452 -3.536 -0.125", "H -1.190 -4.615 -0.689", "H -2.370 -2.643 0.141", "H 1.354 -2.535 -3.143", "H -0.745 -2.583 -4.397", "H -1.608 1.275 -2.356", "H 0.498 2.084 -3.304", "H 1.018 3.130 0.199", "H 0.865 4.664 0.364", "H -0.360 0.496 -0.237", "H -0.505 -2.654 2.367", "H 0.651 1.400 1.837", "H -2.326 2.637 1.069", "H -1.590 -1.110 3.049", "H 2.648 1.775 1.291", "H -2.399 3.235 -0.847", "H -0.155 -2.354 3.849", "H -1.118 3.727 -0.088"], "intermediate 2": ["F 2.664 0.963 -2.013", "Si 2.239 0.502 -0.513", "F 3.839 0.368 -0.050", "O 1.865 -1.071 -0.329", "Si 1.687 -2.426 0.549", "O 0.086 -2.835 0.598", "Si -1.142 -3.139 -0.469", "O -0.830 -2.415 -1.897", "Si 0.013 -2.058 -3.251", "O 0.072 -0.426 -3.429", "Si -0.162 0.984 -2.639", "O 0.465 0.841 -1.087", "O 0.515 3.905 -0.199", "O -1.287 0.226 0.532", "P -1.453 0.766 1.921", "O -2.395 2.003 1.995", "O -0.049 1.144 2.540", "O -2.106 -0.215 2.933", "O -2.146 3.610 0.049", "O 1.891 1.600 0.703", "O -0.934 -2.465 3.243", "H 2.106 -2.207 1.945", "H 2.436 -3.513 -0.111", "H -1.218 -4.600 -0.674", "H -2.385 -2.597 0.099", "H 1.390 -2.576 -3.133", "H -0.692 -2.614 -4.421", "H -1.599 1.240 -2.439", "H 0.525 2.062 -3.360", "H 0.990 3.129 0.166", "H 0.847 4.666 0.302", "H -0.270 0.594 -0.360", "H -0.532 -2.670 2.373", "H 0.664 1.341 1.873", "H -2.311 2.661 1.196", "H -1.619 -1.110 3.075", "H 2.654 1.819 1.263", "H -2.464 3.195 -0.768", "H -0.188 -2.408 3.862", "H -1.164 3.727 -0.075"], "saddle 3": ["F 2.476 2.857 -0.032", "Si 2.047 1.551 0.818", "F 3.111 1.819 2.037", "O 2.641 0.125 0.320", "Si 2.641 -1.027 -0.837", "O 1.175 -1.798 -0.848", "Si 0.175 -2.407 -2.027", "O 0.012 -1.324 -3.232", "Si -0.650 -0.048 -4.011", "O -0.030 1.360 -3.452", "Si 0.839 2.189 -2.342", "O 0.705 1.375 -0.895", "O -0.060 -2.210 1.653", "O -1.505 0.152 -0.886", "P -2.343 -0.073 0.335", "O -1.948 1.067 1.374", "O -3.896 0.119 0.008", "O -2.279 -1.427 1.006", "O 0.716 1.603 1.749", "O 0.459 -0.486 3.520", "O -2.164 0.374 3.866", "H 3.677 -2.004 -0.462", "H 2.885 -0.439 -2.167", "H 0.827 -3.600 -2.602", "H -1.108 -2.740 -1.393", "H -2.114 -0.045 -3.837", "H -0.278 -0.161 -5.435", "H 0.267 3.545 -2.234", "H 2.260 2.216 -2.730", "H -1.073 -1.877 1.369", "H 0.503 -2.057 0.857", "H -0.173 0.847 -0.806", "H -2.117 0.841 2.351", "H -4.103 0.928 -0.490", "H 0.692 0.332 3.023", "H -0.203 1.491 1.418", "H 1.168 -0.633 4.166", "H 0.245 -1.579 2.389", "H -1.247 0.030 3.966", "H -2.231 1.114 4.490"], "the products' complex": ["F 2.982 -1.301 2.910", "Si 1.419 -1.256 3.262", "F 1.376 -1.483 4.843", "O 0.719 -2.502 2.543", "Si -0.442 -3.116 1.551", "O -1.374 -1.899 1.015", "Si -2.487 -0.947 0.309", "O -2.088 -0.727 -1.284", "Si -1.520 -1.660 -2.527", "O 0.010 -2.131 -2.214", "Si 1.567 -1.758 -1.853", "O 1.691 -1.147 -0.335", "O 3.771 0.495 0.488", "O 2.305 2.573 0.243", "P 0.793 2.287 0.026", "O 0.346 0.946 0.534", "O 0.553 2.410 -1.524", "O 0.082 3.481 0.740", "O -1.986 1.986 -2.034", "O 0.787 0.182 2.979", "O -2.424 3.607 0.164", "H 0.220 -3.794 0.425", "H -1.258 -4.046 2.354", "H -2.520 0.376 0.948", "H -3.798 -1.626 0.366", "H -1.563 -0.814 -3.733", "H -2.351 -2.873 -2.646", "H 2.361 -3.000 -1.874", "H 2.047 -0.779 -2.855", "H 3.963 0.295 1.418", "H 3.155 -0.219 0.198", "H 2.912 1.746 0.362", "H -2.346 2.137 -2.922", "H -0.402 2.246 -1.807", "H 1.113 -0.378 -0.067", "H -2.144 1.040 -1.827", "H -0.920 3.573 0.541", "H 0.599 0.502 2.043", "H -2.716 4.496 -0.091", "H -2.434 3.077 -0.668"]}, "run_times": ["search by a learned potential (OrbMol-v2) plus a model of solvation (40 atoms): 917 s on 32 vCPUs (AMD EPYC).", "convergence of saddles, with the descents to their ends, by B3LYP-D4 in C-PCM water, in PySCF, 5 runs (40 atoms): 1,780 to 4,230 s each on 32 vCPUs (AMD EPYC, Intel Xeon).", "relaxation of the lowest candidates by B3LYP-D4 in C-PCM water, in PySCF, 4 runs (40 atoms): 1,324 to 2,676 s each on 32 vCPUs (AMD EPYC).", "vibrations by B3LYP-D4 in C-PCM water, in PySCF, 22 runs (23 to 40 atoms): 601 to 2,119 s each on 32 vCPUs (AMD EPYC, Intel Xeon).", "search by a learned potential (OrbMol-v2) plus a model of solvation, 3 runs (20 to 23 atoms): 212 to 636 s each on 16 vCPUs (AMD EPYC, Intel Xeon).", "relaxation of the lowest candidates by B3LYP-D4 in C-PCM water, in PySCF, 2 runs (20 atoms): 182 to 521 s each on 8 vCPUs (AMD EPYC).", "vibrations by B3LYP-D4 in C-PCM water, in PySCF, 2 runs (20 atoms): 343 to 702 s each on 16 vCPUs (AMD EPYC).", "search by a learned potential (OrbMol-v2) plus a model of solvation (3 atoms): 10 s on 4 vCPUs (AMD EPYC).", "relaxation of the lowest candidates by B3LYP-D4 in C-PCM water, in PySCF (3 atoms): 17 s on 4 vCPUs (AMD EPYC).", "vibrations by B3LYP-D4 in C-PCM water, in PySCF (3 atoms): 7 s on 4 vCPUs (AMD EPYC).", "relaxation of the lowest candidates by B3LYP-D4 in C-PCM water, in PySCF (23 atoms): 411 s on 16 vCPUs (AMD EPYC).", "def2-TZVPD single points in PySCF, in four functionals in SMD water, and in ωB97M-V also in C-PCM and a vacuum, 7 runs (40 atoms): 1,238 to 1,888 s each on 16 vCPUs (AMD EPYC, Intel Xeon).", "def2-TZVPD single points in PySCF, in four functionals in SMD water, and in ωB97M-V also in C-PCM and a vacuum, 3 runs (3 to 20 atoms): 18 to 683 s each on 4 vCPUs (AMD EPYC, Intel Xeon).", "def2-TZVPD single points in PySCF, in four functionals in SMD water, and in ωB97M-V also in C-PCM and a vacuum (23 atoms): 373 s on 8 vCPUs (AMD EPYC)."]}